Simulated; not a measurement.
{"formula": "CsNaMnCl6", "space_group": "P312", "property": "magnetic ground state among collinear orders", "method": {"name": "r²SCAN+U+rVV10 (U = 1.7 eV on Mn)", "program": "dft", "known_error": "On oxides and halides with a U in our tests, it told rightly whether a magnet has a net moment or is an antiferromagnet in 158 of 184, missed measured ordered moments by 0.3 μB on average, and gave an order to 10 of 11 that really have none. Its competing phases and elements may have used any of our builds. Put on one zero, their energies agreed within 0.13 meV per atom in nine of ten, but about one magnetic run in fifty ended in another state."}, "notes": ["The moments are spins alone, and a site's is that within a sphere whose radius is about 0.4 of its atom's shortest bond.", "In our tests on five chlorides and bromides, the gap in r²SCAN with a U was up to 1.5 eV too narrow."], "caution": "Some of these results are doubtful; see the notes after them.", "structure": {"cell": {"a": 6.667, "c": 7.393}, "sites": [["Cs", "1a", 0, 0, 0], ["Na", "1d", "1/3", "2/3", 0.5], ["Mn", "1f", "2/3", "1/3", 0.5], ["Cl", "6l", 0.3917, 0.0499, 0.681]], "relaxed_in": "r²SCAN+U+rVV10 (U = 1.7 eV on Mn)", "starting_structure": "a calculated one from the Alexandria database"}, "values": {"magnetic_order": "ferromagnetic", "kind_of_order_is_decided_in_this_method": false, "net_moment_μB_per_formula_unit": 3.0, "magnetisation_T": 0.12, "site_moments_μB": {"Mn": 3.15, "Cl": -0.05}, "list_of_orders": [{"order": "spins opposed in none of the Mn–Mn pairs at 6.67 Å and all at 7.39 Å", "energy_meV_per_magnetic_atom": 0.0}, {"order": "spins opposed in none of the Mn–Mn pairs at 6.67 Å and half at 7.39 Å", "energy_meV_per_magnetic_atom": 0.0}, {"order": "parallel spins", "energy_meV_per_magnetic_atom": 0}, {"order": "spins opposed in 2/3 of the Mn–Mn pairs at 6.67 Å and all at 7.39 Å", "energy_meV_per_magnetic_atom": 0.5}]}, "ground_state": {"method": "r²SCAN+U+rVV10", "program": "dft", "energy_above_hull_meV_per_atom": 85}, "notes_on_the_results": {"notes": ["By their coarse meshes of k-points, the list's energies can be several meV off.", "The lowest orders that were compared lie within 1 meV per magnetic atom of each other, so in this method the crystal would order only below about 10 K, if at all, unless other pairs of spins couple more strongly.", "The magnetic order is undecided, since the lowest states are too close to rank with confidence. One of them has opposed spins and no net moment, and the values are for another.", "This is the lowest state found from five collinear starts. The list's distances and energies, per Mn, are from rougher runs with fewer k-points, on the structure relaxed from parallel spins. With the full k-points, and relaxed only where that promised a gain, the best other state lies within 0.1 meV per Mn of it. The list leaves out further states, from +0.6 up."]}}